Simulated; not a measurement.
{"series": "Splitting the dimer of MCl2, in the gas", "what_changes": "the central atom, M", "about": "These values are gathered from the members' own records, and the series may have further members that aren't given here. A pair of members is compared in the methods that have both. The methods disagree on it if two put it in opposite orders, each by more than any stated margin, and it's otherwise too close to tell if one is within that margin. Signs are counted likewise. A percentage is null where the mean size is within the margin. Agreement between methods doesn't show that they're right.", "quantities": [{"quantity": "the reaction's enthalpy at 298 K, in kJ/mol", "methods_and_checks": ["Single points, in Gaussian bases, on PBE0-D3(BJ) structures, with shared vibrational and spin–orbit terms. CCSD(T) is in a triple-zeta basis, with MP2's correction to quadruple zeta. A member may never have been made. The check that follows covers only the members that are marked as within it. On 20 measured enthalpies of splitting dimers (halides of Li, Na, K, Al, Ga, In, Sn and Fe, and Al2Me6), ωB97M-V is off by a mean of 5 kJ/mol (3.1%), and passes the marks that were set beforehand."], "members": [{"member": "BeCl2", "note": "The dimer is bridged by 2 Cl.", "ωB97M-V": 103.2, "PBE0-D3(BJ)": 113.7, "r²SCAN-D4": 106.6, "ωB97M(2)": 102.4, "CCSD(T)": 103.0}, {"member": "CaCl2", "note": "The dimer is bridged by 3 Cl.", "ωB97M-V": 217.6, "PBE0-D3(BJ)": 217.6, "r²SCAN-D4": 220.9, "ωB97M(2)": 219.7, "CCSD(T)": 221.9}, {"member": "SrCl2", "note": "The dimer is bridged by 3 Cl.", "ωB97M-V": 236.5, "PBE0-D3(BJ)": 231.5, "r²SCAN-D4": 233.7, "ωB97M(2)": 240.7, "CCSD(T)": 249.7}, {"member": "BaCl2", "note": "The dimer is bridged by 3 Cl.", "ωB97M-V": 233.2, "PBE0-D3(BJ)": 219.6, "r²SCAN-D4": 219.8, "ωB97M(2)": 235.5, "CCSD(T)": 234.9}, {"member": "MnCl2", "note": "The dimer is bridged by 2 Cl. In ωB97M-V, [MnCl2]2 is a mixture of spins (⟨S²⟩ is 4.99, against 0.00 for a pure singlet), and its energy isn't corrected for that. In ωB97M-V the undecet of [MnCl2]2 is only 6 kJ/mol higher, which is too little to be sure of its spin.", "ωB97M-V": 149.2, "PBE0-D3(BJ)": 140.2, "r²SCAN-D4": 140.6, "ωB97M(2)": 147.7}, {"member": "FeCl2", "note": "It's within the check. The dimer is bridged by 2 Cl. In ωB97M-V, [FeCl2]2 is a mixture of spins (⟨S²⟩ is 4.00, against 0.00 for a pure singlet), and its energy isn't corrected for that. In ωB97M-V the nonet of [FeCl2]2 is only 6 kJ/mol higher, which is too little to be sure of its spin.", "ωB97M-V": 142.3, "PBE0-D3(BJ)": 137.2, "r²SCAN-D4": 155.0, "ωB97M(2)": 147.5}, {"member": "CoCl2", "note": "The dimer is bridged by 2 Cl. In ωB97M-V, [CoCl2]2 is a mixture of spins (⟨S²⟩ is 3.01, against 0.00 for a pure singlet), and its energy isn't corrected for that. In ωB97M-V the septet of [CoCl2]2 is only 2 kJ/mol higher, which is too little to be sure of its spin.", "ωB97M-V": 121.9, "PBE0-D3(BJ)": 126.4, "r²SCAN-D4": 126.3, "ωB97M(2)": 124.8}, {"member": "NiCl2", "note": "The dimer is bridged by 2 Cl. In ωB97M-V, [NiCl2]2 is a mixture of spins (⟨S²⟩ is 2.00, against 0.00 for a pure singlet), and its energy isn't corrected for that. In ωB97M-V the quintet of [NiCl2]2 is only 1 kJ/mol higher, which is too little to be sure of its spin.", "ωB97M-V": 129.8, "PBE0-D3(BJ)": 131.2, "r²SCAN-D4": 127.7, "ωB97M(2)": 130.5}, {"member": "ZnCl2", "note": "The dimer is bridged by 2 Cl.", "ωB97M-V": 84.8, "PBE0-D3(BJ)": 87.0, "r²SCAN-D4": 90.2, "ωB97M(2)": 85.1, "CCSD(T)": 89.3}, {"member": "CdCl2", "note": "The dimer is bridged by 2 Cl.", "ωB97M-V": 92.9, "PBE0-D3(BJ)": 88.6, "r²SCAN-D4": 93.6, "ωB97M(2)": 93.1, "CCSD(T)": 89.8}, {"member": "SiCl2", "note": "The dimer is held by a bond between its centres, with no bridge.", "ωB97M-V": 76.1, "PBE0-D3(BJ)": 105.0, "r²SCAN-D4": 103.2, "ωB97M(2)": 83.2, "CCSD(T)": 89.0}, {"member": "GeCl2", "note": "The dimer is bridged by 2 Cl.", "ωB97M-V": 71.5, "PBE0-D3(BJ)": 78.4, "r²SCAN-D4": 76.2, "ωB97M(2)": 69.1, "CCSD(T)": 65.8}, {"member": "SnCl2", "note": "It's within the check. The dimer is bridged by 2 Cl.", "ωB97M-V": 108.9, "PBE0-D3(BJ)": 109.7, "r²SCAN-D4": 109.3, "ωB97M(2)": 106.9, "CCSD(T)": 105.8}, {"member": "PbCl2", "note": "The dimer is bridged by 2 Cl.", "ωB97M-V": 128.8, "PBE0-D3(BJ)": 126.7, "r²SCAN-D4": 127.9, "ωB97M(2)": 128.6, "CCSD(T)": 128.0}], "agreement": {"margin": 4.0, "all methods": {"on_each_member's_sign": {"agree": 14, "disagree": 0}, "on_each_pair's_order": {"agree": 80, "disagree": 3, "too_close_to_tell": 8}}, "PBE0-D3(BJ) against ωB97M-V": {"on_each_member's_sign": {"agree": 14, "disagree": 0}, "on_each_pair's_order": {"agree": 82, "disagree": 2, "too_close_to_tell": 7}, "mean_difference": 1.15, "mean_absolute_difference_as_percent_of_the_mean_size": 5.0, "mean_absolute_difference_in_changes_between_members_as_percent_of_their_mean_size": 17.2}, "r²SCAN-D4 against ωB97M-V": {"on_each_member's_sign": {"agree": 14, "disagree": 0}, "on_each_pair's_order": {"agree": 80, "disagree": 3, "too_close_to_tell": 8}, "mean_difference": 2.45, "mean_absolute_difference_as_percent_of_the_mean_size": 4.7, "mean_absolute_difference_in_changes_between_members_as_percent_of_their_mean_size": 16.1}, "ωB97M(2) against ωB97M-V": {"on_each_member's_sign": {"agree": 14, "disagree": 0}, "on_each_pair's_order": {"agree": 86, "disagree": 0, "too_close_to_tell": 5}, "mean_difference": 1.29, "mean_absolute_difference_as_percent_of_the_mean_size": 1.7, "mean_absolute_difference_in_changes_between_members_as_percent_of_their_mean_size": 5.2}, "CCSD(T) against ωB97M-V": {"on_each_member's_sign": {"agree": 10, "disagree": 0}, "on_each_pair's_order": {"agree": 40, "disagree": 0, "too_close_to_tell": 5}, "mean_difference": 2.37, "mean_absolute_difference_as_percent_of_the_mean_size": 3.7, "mean_absolute_difference_in_changes_between_members_as_percent_of_their_mean_size": 10.0}}}]}